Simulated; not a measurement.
{"series": "the step X–H + H in a bond of the channel → bare X + H₂, in a cell of charge +1 (X is the site's own atom), at the dangling bonds in a stack of Al₂O₃ on In₀.₅Ga₀.₅As(110)", "what_changes": "the site", "about": "These values are gathered from the members' own records, and the series may have further members that aren't given here. A pair of members is compared in the methods that have both. The methods disagree on it if two put it in opposite orders, each by more than any stated margin, and it's otherwise too close to tell if one is within that margin. Signs are counted likewise. A percentage is null where the mean size is within the margin. Agreement between methods doesn't show that they're right.", "quantities": [{"quantity": "the barrier from the start, in eV", "methods_and_checks": ["Plane-wave PAW DFT, with waves that fade out about a cutoff of 510 eV and end at 561, the one k-point (¼, ¼, ¼) and 0.01 eV of Gaussian smearing. A learned potential proposed each route, and r²SCAN and HSE06 each relaxed its ends and its elastic band, unless a member's note says otherwise. The other hybrids are single points on HSE06's path, and the other functionals on r²SCAN's. Each member has its own lowest route, so the partner atoms can differ, as well as what the series changes. A route has a start and an end. Each is this route's own local minimum, with the reactants or the products side by side, and their lowest form can lie well under it. A site alone was relaxed once from the clean stack's structure, with no search for lower forms. Against 10 measured activation energies of H₂'s reaction with dangling bonds and of the H's loss, with zero-point terms, HSE06 was 0.35 eV off on average (16% of their size). That missed our marks, but beat predicting no change between like cases. The others' mean misses were: HISS 0.36 eV (17%), r²SCAN 0.39 eV (18%). At the Si and Ge of a channel, its barriers counted from H₂ in the gas were on average 0.33 eV too low (21%), and its energies to free an H atom 0.48 eV too high (18%). Some of the measured barriers count from H₂ dissolved in the oxide, which could move that first error by 0.1 eV (6%) either way. Those are all in Si, SiGe, SiC or SiO₂, and no other material's, passivant's or step's energy was checked. For Al₂O₃ on In₀.₅Ga₀.₅As(110), the HSE06 barrier for holes from In₀.₅Ga₀.₅As into amorphous Al₂O₃, as a mean over its interfaces, is 1.04 eV (39%) over one laboratory's measurement. For Al₂O₃ on In₀.₅Ga₀.₅As(110), the HSE06 barrier for electrons from the valence edge of In₀.₅Ga₀.₅As into amorphous Al₂O₃, as a mean over its interfaces, is 1.63 eV (48%) under the median of 2 laboratories' measurements. On Al₂O₃ on In₀.₅Ga₀.₅As(110): Its faces' As was allowed to bond to the film's metal but not to O, which sets a large dipole. Six As and two Ga atoms there are threefold. In HSE06 the film's bands, and probably its defects' levels with them, lie 1.5 eV lower against the channel than on a cation-terminated (001) face, and the barrier for electrons is 1.2 eV in place of 2.8. Measured barriers are nearer the latter."], "members": [{"member": "a dangling bond on Ga, backed by three As, at H110, 1.2 Å into the In₀.₅Ga₀.₅As from interface 1, the upper (110) face of In₀.₅Ga₀.₅As under Al₂O₃", "note": "In HSE06 and r²SCAN H264 starts on As99 alone, and not midway in a bond. In r²SCAN another route's start, with the reactants placed otherwise, lies 0.11 eV under this one's, so the barrier from there is that much higher.", "HSE06": 0.75, "HISS": 0.89, "r²SCAN": 0.72}, {"member": "a dangling bond on Ga, backed by three As, at H118, 0.8 Å into the In₀.₅Ga₀.₅As from interface 2, the lower (110) face of In₀.₅Ga₀.₅As under Al₂O₃", "note": "In HSE06 and r²SCAN H264 starts on As12 alone, and not midway in a bond.", "HSE06": 0.93, "HISS": 1.17, "r²SCAN": 0.85}], "agreement": {"margin": 0.05, "all methods": {"on_each_member's_sign": {"agree": 2, "disagree": 0}, "on_each_pair's_order": {"agree": 1, "disagree": 0}}, "HISS against HSE06": {"on_each_member's_sign": {"agree": 2, "disagree": 0}, "on_each_pair's_order": {"agree": 1, "disagree": 0}, "mean_difference": 0.19, "mean_absolute_difference_as_percent_of_the_mean_size": 22.6, "mean_absolute_difference_in_changes_between_members_as_percent_of_their_mean_size": 55.6}, "r²SCAN against HSE06": {"on_each_member's_sign": {"agree": 2, "disagree": 0}, "on_each_pair's_order": {"agree": 1, "disagree": 0}, "mean_difference": -0.055, "mean_absolute_difference_as_percent_of_the_mean_size": 6.5, "mean_absolute_difference_in_changes_between_members_as_percent_of_their_mean_size": 27.8}}}, {"quantity": "the reverse barrier, in eV", "methods_and_checks": ["Plane-wave PAW DFT, with waves that fade out about a cutoff of 510 eV and end at 561, the one k-point (¼, ¼, ¼) and 0.01 eV of Gaussian smearing. A learned potential proposed each route, and r²SCAN and HSE06 each relaxed its ends and its elastic band, unless a member's note says otherwise. The other hybrids are single points on HSE06's path, and the other functionals on r²SCAN's. Each member has its own lowest route, so the partner atoms can differ, as well as what the series changes. A route has a start and an end. Each is this route's own local minimum, with the reactants or the products side by side, and their lowest form can lie well under it. A site alone was relaxed once from the clean stack's structure, with no search for lower forms. Against 10 measured activation energies of H₂'s reaction with dangling bonds and of the H's loss, with zero-point terms, HSE06 was 0.35 eV off on average (16% of their size). That missed our marks, but beat predicting no change between like cases. The others' mean misses were: HISS 0.36 eV (17%), r²SCAN 0.39 eV (18%). At the Si and Ge of a channel, its barriers counted from H₂ in the gas were on average 0.33 eV too low (21%), and its energies to free an H atom 0.48 eV too high (18%). Some of the measured barriers count from H₂ dissolved in the oxide, which could move that first error by 0.1 eV (6%) either way. Those are all in Si, SiGe, SiC or SiO₂, and no other material's, passivant's or step's energy was checked. For Al₂O₃ on In₀.₅Ga₀.₅As(110), the HSE06 barrier for holes from In₀.₅Ga₀.₅As into amorphous Al₂O₃, as a mean over its interfaces, is 1.04 eV (39%) over one laboratory's measurement. For Al₂O₃ on In₀.₅Ga₀.₅As(110), the HSE06 barrier for electrons from the valence edge of In₀.₅Ga₀.₅As into amorphous Al₂O₃, as a mean over its interfaces, is 1.63 eV (48%) under the median of 2 laboratories' measurements. On Al₂O₃ on In₀.₅Ga₀.₅As(110): Its faces' As was allowed to bond to the film's metal but not to O, which sets a large dipole. Six As and two Ga atoms there are threefold. In HSE06 the film's bands, and probably its defects' levels with them, lie 1.5 eV lower against the channel than on a cation-terminated (001) face, and the barrier for electrons is 1.2 eV in place of 2.8. Measured barriers are nearer the latter."], "members": [{"member": "a dangling bond on Ga, backed by three As, at H110, 1.2 Å into the In₀.₅Ga₀.₅As from interface 1, the upper (110) face of In₀.₅Ga₀.₅As under Al₂O₃", "note": "In HSE06 and r²SCAN H264 starts on As99 alone, and not midway in a bond. In r²SCAN another route's start, with the reactants placed otherwise, lies 0.11 eV under this one's, so the barrier from there is that much higher.", "HSE06": 1.26, "HISS": 1.36, "r²SCAN": 1.23}, {"member": "a dangling bond on Ga, backed by three As, at H118, 0.8 Å into the In₀.₅Ga₀.₅As from interface 2, the lower (110) face of In₀.₅Ga₀.₅As under Al₂O₃", "note": "In HSE06 and r²SCAN H264 starts on As12 alone, and not midway in a bond.", "HSE06": 1.2, "HISS": 1.35, "r²SCAN": 1.12}], "agreement": {"margin": 0.05, "all methods": {"on_each_member's_sign": {"agree": 2, "disagree": 0}, "on_each_pair's_order": {"agree": 0, "disagree": 0, "too_close_to_tell": 1}}, "HISS against HSE06": {"on_each_member's_sign": {"agree": 2, "disagree": 0}, "on_each_pair's_order": {"agree": 0, "disagree": 0, "too_close_to_tell": 1}, "mean_difference": 0.125, "mean_absolute_difference_as_percent_of_the_mean_size": 10.2, "mean_absolute_difference_in_changes_between_members_as_percent_of_their_mean_size": 83.3}, "r²SCAN against HSE06": {"on_each_member's_sign": {"agree": 2, "disagree": 0}, "on_each_pair's_order": {"agree": 1, "disagree": 0}, "mean_difference": -0.055, "mean_absolute_difference_as_percent_of_the_mean_size": 4.5, "mean_absolute_difference_in_changes_between_members_as_percent_of_their_mean_size": 83.3}}}, {"quantity": "the reaction energy, in eV", "methods_and_checks": ["Plane-wave PAW DFT, with waves that fade out about a cutoff of 510 eV and end at 561, the one k-point (¼, ¼, ¼) and 0.01 eV of Gaussian smearing. A learned potential proposed each route, and r²SCAN and HSE06 each relaxed its ends and its elastic band, unless a member's note says otherwise. The other hybrids are single points on HSE06's path, and the other functionals on r²SCAN's. Each member has its own lowest route, so the partner atoms can differ, as well as what the series changes. A route has a start and an end. Each is this route's own local minimum, with the reactants or the products side by side, and their lowest form can lie well under it. A site alone was relaxed once from the clean stack's structure, with no search for lower forms. Against 10 measured activation energies of H₂'s reaction with dangling bonds and of the H's loss, with zero-point terms, HSE06 was 0.35 eV off on average (16% of their size). That missed our marks, but beat predicting no change between like cases. The others' mean misses were: HISS 0.36 eV (17%), r²SCAN 0.39 eV (18%). At the Si and Ge of a channel, its barriers counted from H₂ in the gas were on average 0.33 eV too low (21%), and its energies to free an H atom 0.48 eV too high (18%). Some of the measured barriers count from H₂ dissolved in the oxide, which could move that first error by 0.1 eV (6%) either way. Those are all in Si, SiGe, SiC or SiO₂, and no other material's, passivant's or step's energy was checked. For Al₂O₃ on In₀.₅Ga₀.₅As(110), the HSE06 barrier for holes from In₀.₅Ga₀.₅As into amorphous Al₂O₃, as a mean over its interfaces, is 1.04 eV (39%) over one laboratory's measurement. For Al₂O₃ on In₀.₅Ga₀.₅As(110), the HSE06 barrier for electrons from the valence edge of In₀.₅Ga₀.₅As into amorphous Al₂O₃, as a mean over its interfaces, is 1.63 eV (48%) under the median of 2 laboratories' measurements. On Al₂O₃ on In₀.₅Ga₀.₅As(110): Its faces' As was allowed to bond to the film's metal but not to O, which sets a large dipole. Six As and two Ga atoms there are threefold. In HSE06 the film's bands, and probably its defects' levels with them, lie 1.5 eV lower against the channel than on a cation-terminated (001) face, and the barrier for electrons is 1.2 eV in place of 2.8. Measured barriers are nearer the latter."], "members": [{"member": "a dangling bond on Ga, backed by three As, at H110, 1.2 Å into the In₀.₅Ga₀.₅As from interface 1, the upper (110) face of In₀.₅Ga₀.₅As under Al₂O₃", "note": "In HSE06 and r²SCAN H264 starts on As99 alone, and not midway in a bond. In r²SCAN another route's start, with the reactants placed otherwise, lies 0.11 eV under this one's, so the barrier from there is that much higher.", "HSE06": -0.51, "HISS": -0.48, "r²SCAN": -0.51}, {"member": "a dangling bond on Ga, backed by three As, at H118, 0.8 Å into the In₀.₅Ga₀.₅As from interface 2, the lower (110) face of In₀.₅Ga₀.₅As under Al₂O₃", "note": "In HSE06 and r²SCAN H264 starts on As12 alone, and not midway in a bond.", "HSE06": -0.27, "HISS": -0.18, "r²SCAN": -0.26}], "agreement": {"margin": 0.05, "all methods": {"on_each_member's_sign": {"agree": 2, "disagree": 0}, "on_each_pair's_order": {"agree": 1, "disagree": 0}}, "HISS against HSE06": {"on_each_member's_sign": {"agree": 2, "disagree": 0}, "on_each_pair's_order": {"agree": 1, "disagree": 0}, "mean_difference": 0.06, "mean_absolute_difference_as_percent_of_the_mean_size": 15.4, "mean_absolute_difference_in_changes_between_members_as_percent_of_their_mean_size": 25.0}, "r²SCAN against HSE06": {"on_each_member's_sign": {"agree": 2, "disagree": 0}, "on_each_pair's_order": {"agree": 1, "disagree": 0}, "mean_difference": 0.005, "mean_absolute_difference_as_percent_of_the_mean_size": 1.3, "mean_absolute_difference_in_changes_between_members_as_percent_of_their_mean_size": 4.2}}}]}